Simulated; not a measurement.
{"film": "amorphous GeSe", "guest": "Fe", "method": "Plane-wave PAW DFT in our DFT code, at Γ, in fixed periodic cells with one added atom of the guest. Many starts were proposed by a learned potential, and r²SCAN found every structure here, with a cutoff of 330 eV, coarse grids and a held total spin. Energies are single points at those structures, with a free spin and the program's search for lower electronic states, in r²SCAN, r²SCAN+rVV10 and PBEsol at 570 eV, and in HSE06 and DD-PBE0 at 510 eV. (The cutoffs are smooth, and the program's warnings quote their upper ends, 10% higher.) Another method may prefer another site, spin or path than r²SCAN's. DD-PBE0 is PBE0 with 1/ε∞ of exact exchange, here 0.11. A full shell with a wide gap was tested for a magnetic state only in r²SCAN. There is no spin–orbit coupling, and no thermal or zero-point term. A cell's highest filled and lowest empty Kohn–Sham levels are given where they lie at the guest, shifted for its images, which can put them outside the gap.", "cells": "The film is modelled by 6 periodic cells, with no surface, which were chosen from 10 for a low energy and a wide gap. First a learned NEP potential quenched them from the melt at a median rate of about 0.5 K/ps under 0.3 GPa, and the learned PET-MAD-S 1.6 annealed those. r²SCAN, in an earlier build of our DFT code, then aged each by keeping whichever of over 100 local disturbances lowered it, and r²SCAN+rVV10 relaxed it to zero stress. This record uses 2 of them.", "check_against_measurements": "We found no measured energy of solution or charge level to check these against. In As₂Se₃, cells with Cu, Ag or Au are stablest at −1 at mid-gap, while tracers of all three drift as about +1 in the real glass. In HSE06, +1 lies under 0.1 eV higher (4% of the gap or less). The guest's Bader charge is nearly the same at both, so the glass holds the two further electrons. Ten ions' bonds in silica, two silicate glasses and As₂Se₃ were a mean of 3.7% from those in X-ray absorption, and mostly too long, which missed our mark of 3%. The measured ions have compensating charges nearby, which these lack, and six are in a glass of another composition.", "known_errors": "Cells scatter by a median 0.14 eV, and in 10 trials another seed's first search moved the stablest energy by a mean of 0.15 eV (each about 6% of a typical one), and at worst by 0.65 eV. In cells four times as large, 9 energies at charge +1 moved by a mean of 0.02 eV (about 1%), 16 at +2 by 0.10 eV (2%), and 10 at higher charges by 0.25 eV (5%), and at worst by 0.53 eV. About a tenth of charged sites have a potential that is centred away from the guest, and can be further off. VASP's r²SCAN, at the same structures, differed from 21 energies of solution by a mean of 0.04 eV (1.5%). A search twice as hard found a site over 0.1 eV lower for 16 of 81 charges, and ended that much higher for 3. Real films have rarer and deeper sites, and other defects, than a few small cells do, and their density may differ.", "film_alone": {"atoms_in_a_cell": {"Ge": 52, "Se": 52}, "density_g_per_cm3": 4.72, "r²SCAN_permittivity_at_Γ_as_a_median_of_three_cells": {"static": 15.19, "optical": 8.98}, "gap_at_Γ_eV": {"r²SCAN": 0.98, "r²SCAN+rVV10": 0.97, "PBEsol": 0.78, "HSE06": 1.33, "DD-PBE0": 1.3}}, "definitions": "An energy of solution is that of moving one atom from its own crystal (ferromagnetic bcc Fe, relaxed in each semilocal method on a dense mesh), or from the vacuum, to the lowest site found in a cell. Any electrons go to or from the middle of that method's gap. A real contact sets another Fermi level, and each eV higher adds the charge × 1 eV, so a negative energy needn't mean that the metal dissolves. A charge is the whole cell's, and needn't be the guest's oxidation state. Its images are corrected by Kumagai and Oba's scheme. Charges from −1 to +3 were tried. A learned potential relaxed over 100 starts in a cell, in its voids and its bonds, and at each charge r²SCAN relaxed the lowest few and some others. The guest replaces no atom, so a slow reaction with the film could end lower. A charge has values only if r²SCAN leaves no loose electron, hole or spin in the film in at least half of the cells, though the film's own bonds may take up or give a pair of electrons. A level under 0 or over the gap lies in a band. Two of the film's atoms count as bonded up to 0.33 Å over their covalent radii's sum, unless both are Si, Ge, B or P and they share two or more N, O or C neighbours. A bond is listed as broken or made only if their distance also changes by over 0.5 Å, and a metal's contacts with metals, Si or Ge aren't listed.", "stablest_charge_at_mid-gap": {"r²SCAN": "0", "r²SCAN+rVV10": "0", "PBEsol": "−1", "HSE06": "0", "DD-PBE0": "0"}, "its_mean_energy_of_solution_eV": {"from_its_crystal": {"r²SCAN": 0.21, "r²SCAN+rVV10": 0.18, "PBEsol": 0.59}, "from_the_free_atom": {"r²SCAN": -4.42, "r²SCAN+rVV10": -4.7, "PBEsol": -5.07, "HSE06": -3.73, "DD-PBE0": -3.97}}, "references'_moments_μB": {"the_free_atom": 4.0, "an_atom_of_its_crystal": {"r²SCAN": 2.6, "r²SCAN+rVV10": 2.6, "PBEsol": 2.1}}, "mean_charge_levels_over_the_valence_edge_eV": {"r²SCAN": {"+2/0": 0.27, "0/−1": 0.58}, "r²SCAN+rVV10": {"+2/0": 0.26, "0/−1": 0.58}, "PBEsol": {"+2/0": 0.28, "0/−1": 0.3}, "HSE06": {"+2/0": 0.43, "0/−1": 1.11}, "DD-PBE0": {"+2/0": 0.47, "0/−1": 0.79}}, "methods_agree_on": {"the_stablest_charge": false, "the_sign_from_its_crystal": true, "the_sign_from_the_free_atom": true}, "by_charge": {"−1": {"mean_from_its_crystal_eV": {"r²SCAN": 0.29, "r²SCAN+rVV10": 0.27, "PBEsol": 0.59}, "mean_from_the_free_atom_eV": {"r²SCAN": -4.33, "r²SCAN+rVV10": -4.61, "PBEsol": -5.07, "HSE06": -3.28, "DD-PBE0": -3.83}, "r²SCAN_lowest_sites": {"cell 1": {"from_its_crystal_eV": 0.14, "charge_correction_in_that_eV": 0.08, "film's_bonds_changed": {"broken": {"Ge–Ge": 1, "Ge–Se": 2}, "made": {"Ge–Se": 1}}, "neighbours_Å": "Se 2.30, Ge 2.42, Ge 2.44, Ge 2.50, Ge 2.50", "guest's_Bader_charge_e": 0.51, "cell's_moment_μB": 3.0, "guest's_Hirshfeld_moment_μB": 2.69, "atoms_within_3.6_Å_of_the_guest_xyz": "Se 0.51 -1.86 1.26; Ge -1.09 0.76 2.03; Ge 1.49 -0.61 -1.82; Ge -1.66 0.81 -1.68; Ge 1.21 2.18 -0.27"}, "cell 2": {"from_its_crystal_eV": 0.44, "charge_correction_in_that_eV": 0.07, "film's_bonds_changed": {"broken": {"Ge–Se": 1}, "made": {"Ge–Ge": 1}}, "neighbours_Å": "Se 2.39, Ge 2.42, Ge 2.47, Se 2.49, Se 2.50", "guest's_Bader_charge_e": 0.67, "cell's_moment_μB": 3.0, "guest's_Hirshfeld_moment_μB": 2.9, "atoms_within_3.6_Å_of_the_guest_xyz": "Se -0.10 1.38 1.94; Ge -0.84 -0.06 -2.27; Ge -2.22 -1.06 0.20; Se 1.72 -1.80 0.00; Se 0.87 1.87 -1.41"}}}, "0": {"mean_from_its_crystal_eV": {"r²SCAN": 0.21, "r²SCAN+rVV10": 0.18, "PBEsol": 0.69}, "mean_from_the_free_atom_eV": {"r²SCAN": -4.42, "r²SCAN+rVV10": -4.7, "PBEsol": -4.97, "HSE06": -3.73, "DD-PBE0": -3.97}, "r²SCAN_lowest_sites": {"cell 1": {"from_its_crystal_eV": 0.08, "film's_bonds_changed": {"broken": {"Ge–Se": 3}, "made": {"Ge–Ge": 1, "Ge–Se": 1}}, "neighbours_Å": "Se 2.37, Se 2.43, Ge 2.44, Se 2.45", "guest's_Bader_charge_e": 0.83, "cell's_moment_μB": 4.0, "guest's_Hirshfeld_moment_μB": 3.34, "lowest_empty_level": {"over_the_film's_valence_edge_eV": 0.93, "share_on_the_guest": 0.43}, "atoms_within_3.6_Å_of_the_guest_xyz": "Se -0.29 0.44 -2.31; Se 0.10 1.73 1.70; Ge -1.83 -1.54 0.50; Se 1.50 -1.73 0.88"}, "cell 2": {"from_its_crystal_eV": 0.33, "film's_bonds_changed": {"broken": {"Ge–Se": 1}}, "neighbours_Å": "Se 2.37, Se 2.44, Se 2.46, Se 2.48", "guest's_Bader_charge_e": 0.89, "cell's_moment_μB": 4.0, "guest's_Hirshfeld_moment_μB": 3.32, "highest_filled_level": {"over_the_film's_valence_edge_eV": 0.04, "share_on_the_guest": 0.47}, "atoms_within_3.6_Å_of_the_guest_xyz": "Se -0.53 0.02 -2.30; Se 1.67 -1.51 0.94; Se 1.13 2.19 0.04; Se -1.65 0.45 1.79; Ge -1.80 1.99 -2.20; Ge -1.74 -3.00 -0.09; Ge 0.82 -3.40 -0.36"}}}, "+1": {"mean_from_its_crystal_eV": {"r²SCAN": 0.43, "r²SCAN+rVV10": 0.41, "PBEsol": 0.82}, "mean_from_the_free_atom_eV": {"r²SCAN": -4.19, "r²SCAN+rVV10": -4.47, "PBEsol": -4.84, "HSE06": -3.34, "DD-PBE0": -3.72}, "r²SCAN_lowest_sites": {"cell 1": {"from_its_crystal_eV": 0.47, "charge_correction_in_that_eV": 0.06, "film's_bonds_changed": {"broken": {"Ge–Se": 3}, "made": {"Ge–Ge": 2}}, "neighbours_Å": "Se 2.39, Se 2.42, Se 2.43, Ge 2.47", "guest's_Bader_charge_e": 0.8, "cell's_moment_μB": 3.0, "guest's_Hirshfeld_moment_μB": 3.11, "highest_filled_level": {"over_the_film's_valence_edge_eV": -0.19, "share_on_the_guest": 0.74}, "atoms_within_3.6_Å_of_the_guest_xyz": "Se -0.30 0.44 -2.33; Se 0.16 1.91 1.48; Se 1.63 -1.69 0.63; Ge -1.28 -1.48 1.51"}, "cell 2": {"from_its_crystal_eV": 0.39, "charge_correction_in_that_eV": 0.08, "film's_bonds_changed": {"broken": {"Ge–Se": 1}, "made": {"Ge–Se": 1}}, "neighbours_Å": "Ge 2.38, Se 2.49, Se 2.52, Se 2.53, Ge 2.54", "guest's_Bader_charge_e": 0.64, "cell's_moment_μB": 3.0, "guest's_Hirshfeld_moment_μB": 2.86, "highest_filled_level": {"over_the_film's_valence_edge_eV": -0.02, "share_on_the_guest": 0.5}, "atoms_within_3.6_Å_of_the_guest_xyz": "Ge 0.14 1.73 -1.62; Se 0.24 -1.40 2.05; Se -1.11 1.84 1.32; Se -1.91 -1.17 -1.17; Ge 1.58 -0.68 -1.87; Ge 2.71 1.71 1.12; Ge -3.01 -1.41 0.95"}}}, "+2": {"mean_from_its_crystal_eV": {"r²SCAN": 0.65, "r²SCAN+rVV10": 0.63, "PBEsol": 0.91}, "mean_from_the_free_atom_eV": {"r²SCAN": -3.97, "r²SCAN+rVV10": -4.25, "PBEsol": -4.75, "HSE06": -3.25, "DD-PBE0": -3.6}, "r²SCAN_lowest_sites": {"cell 1": {"from_its_crystal_eV": 0.65, "charge_correction_in_that_eV": 0.34, "film's_bonds_changed": "none", "neighbours_Å": "Se 2.44, Se 2.45, Se 2.45, Ge 2.46", "guest's_Bader_charge_e": 0.87, "cell's_moment_μB": 4.0, "guest's_Hirshfeld_moment_μB": 3.37, "lowest_empty_level": {"over_the_film's_valence_edge_eV": 0.47, "share_on_the_guest": 0.47}, "atoms_within_3.6_Å_of_the_guest_xyz": "Se 0.56 -0.03 2.38; Se -2.43 0.28 0.04; Se 1.32 0.78 -1.91; Ge 0.48 -2.41 0.03; Ge -2.44 1.66 -1.96"}, "cell 2": {"from_its_crystal_eV": 0.66, "charge_correction_in_that_eV": 0.29, "film's_bonds_changed": {"broken": {"Ge–Se": 2}, "made": {"Ge–Se": 2}}, "neighbours_Å": "Se 2.40, Se 2.43, Ge 2.47, Se 2.52, Ge 2.62", "guest's_Bader_charge_e": 0.79, "cell's_moment_μB": 4.0, "guest's_Hirshfeld_moment_μB": 3.27, "lowest_empty_level": {"over_the_film's_valence_edge_eV": 0.38, "share_on_the_guest": 0.55}, "atoms_within_3.6_Å_of_the_guest_xyz": "Se -1.78 -1.19 -1.10; Se 0.43 -1.25 2.03; Ge 0.28 1.84 -1.63; Se -0.99 1.90 1.33; Ge 1.71 -0.59 -1.89; Ge -2.86 -1.39 1.05; Ge 2.85 1.83 1.17"}}}}, "charges_with_no_value": {"+3": "In r²SCAN a hole lies in the film, or in a new bond between its anions, in most or all of the cells."}, "doubts": ["Some of these results are doubtful; see the notes after them."], "notes_on_the_results": {"doubts": ["No lower charge than the stablest was tried.", "At charge +1 in cell 1, the program questions the state or energy in r²SCAN, r²SCAN+rVV10, PBEsol, HSE06 and DD-PBE0 (changed_orbitals)."]}, "run_times": ["the guest's starting places, by geometry alone, 2 runs: 8 to 14 s each on 4 vCPUs (AMD EPYC 9755).", "relaxations with a learned potential, and not DFT, 20 runs (105 atoms): 5 to 20 s each on one shared H100.", "relaxations at each charge, in r²SCAN at the searches' cutoff, in our DFT code, 2 runs (105 atoms): 600 to 606 s each on one H100.", "single points in r²SCAN, then r²SCAN+rVV10, then PBEsol, with the search for lower states, in our DFT code, 10 runs (104 to 105 atoms): 242 to 2,572 s each on 8 vCPUs (AMD EPYC, AMD EPYC 9755).", "single points in HSE06, then DD-PBE0, with the search for lower states, in our DFT code, 2 runs (104 atoms): 42 to 49 s each on one H200.", "single points in HSE06, then DD-PBE0, with the search for lower states, in our DFT code, 8 runs (105 atoms): 68 to 119 s each on one H100.", "relaxations of the film with the guest taken out, in r²SCAN at the searches' cutoff, in our DFT code, 2 runs (104 atoms): 841 to 1,266 s each on 4 vCPUs (AMD EPYC 9755).", "single points in r²SCAN, with the search for lower states, in our DFT code, 2 runs (104 atoms): 169 to 535 s each on 8 vCPUs (AMD EPYC 9755).", "the free atom in r²SCAN, in our DFT code (1 atoms): 56 s on 8 vCPUs (AMD EPYC).", "the free atom in r²SCAN+rVV10, in our DFT code (1 atoms): 90 s on 8 vCPUs (AMD EPYC).", "the free atom in PBEsol, in our DFT code (1 atoms): 75 s on 8 vCPUs (AMD EPYC).", "the free atom in HSE06, in our DFT code (1 atoms): 60 s on 8 vCPUs (AMD EPYC).", "the free atom in DD-PBE0, in our DFT code (1 atoms): 113 s on 8 vCPUs (AMD EPYC 9755).", "the guest's own crystal, relaxed in r²SCAN, in our DFT code (1 atoms): 8 s on 8 vCPUs (AMD EPYC).", "the guest's own crystal, relaxed in r²SCAN+rVV10, in our DFT code (1 atoms): 10 s on 8 vCPUs (AMD EPYC).", "the guest's own crystal, relaxed in PBEsol, in our DFT code (1 atoms): 7 s on 8 vCPUs (AMD EPYC)."]}